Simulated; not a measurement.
{"formula": "C9H7N5", "space_group": "P-1", "property": "relaxed structure and formation energy", "method": {"name": "r²SCAN+rVV10", "program": "dft", "known_error": "On molecular and organic crystals with hydrogen in our tests, none with a Hubbard U, it put 14 formation energies 0.1 eV per atom below their measured enthalpies, and made volumes 5% too small, on average. Its competing phases and elements may have used any of our builds. Put on one zero, their energies agreed within 0.13 meV per atom in nine of ten, but about one magnetic run in fifty ended in another state."}, "notes": ["The hull is built from a list of measured and predicted phases of these elements, in the same method. Most of those were relaxed by a learned potential and then loosely by DFT, which in a few left the potential's cell as it was.", "The formation energy leaves out zero-point energy, which matters with so much hydrogen.", "The cohesive energy is relative to free atoms, and not to free molecules.", "An organic compound can lie far above the hull and still keep, since its bonds change only over high barriers.", "The groups are judged by their atoms' distances, and leave out bonds to metals.", "A label such as C1 counts that element's sites, in the structure's order.", "The formation energy is relative to graphite, H₂ molecules and N₂ molecules.", "Our list of phases has no other structure of this formula, so none was compared.", "In a crystal of molecules, the gap in r²SCAN+rVV10 was typically 35 to 45% narrower than by G₀W₀ in our tests."], "values": {"formation_energy_eV_per_atom": 0.123, "energy_above_hull_meV_per_atom": 303, "cohesive_energy_eV_per_atom": 5.1, "band_gap_eV": 3.88, "gap_is_direct": false, "least_direct_gap_eV": 3.89, "density_g_per_cm3": 1.49, "volume_Å3_per_atom": 9.83, "magnetic_order": "none", "covalent_groups_of_non_metals_per_formula_unit": {"C9H7N5": 1}, "dimensions_of_bonding": 0, "is_polar": false, "nearest_neighbours_Å": {"C–H": 1.08, "C–N": 1.16, "N–N": 1.31, "C–C": 1.38}, "neighbours": {"C1 and C3": "3 C at 1.39 to 1.51 Å", "C2, C4, C6 and C8": "1 H at 1.08 Å and 2 C at 1.38 to 1.40 Å (C–C–C 119 to 120°)", "C5": "1 N at 1.16 Å and 1 C at 1.42 Å (N–C–C 180°)", "C7": "2 H at 1.09 Å (110° apart), 1 N at 1.46 Å and 1 C at 1.51 Å (N–C–C 111°)", "C9": "1 H at 1.08 Å and 2 N at 1.33 and 1.35 Å (N–C–N 112°)", "H1, H2, H3, H4, H5, H6 and H7": "1 C at 1.08 to 1.09 Å", "N1": "1 C at 1.16 Å", "N2 and N5": "1 N at 1.31 to 1.32 Å and 1 C at 1.33 to 1.35 Å (N–N–C 102 to 106°)", "N3": "2 N at 1.31 and 1.32 Å (106° apart)", "N4": "2 N at 1.32 Å (114° apart) and 1 C at 1.46 Å"}, "lowest_mixture_of_other_formulas": [{"formula": "C3H6N6", "space_group": "P2_1/c", "share_of_atoms": 0.476, "formation_energy_eV_per_atom": -0.23}, {"formula": "C", "share_of_atoms": 0.333}, {"formula": "NH3", "space_group": "P2_13", "share_of_atoms": 0.191, "formation_energy_eV_per_atom": -0.365, "structure_is_from": "the Materials Project"}], "energy_above_that_mixture_meV_per_atom": 303}, "measured": ["Measured at an unlisted temperature: a = 5.751 Å, b = 7.403 Å, c = 11.351 Å, α = 81.09°, β = 77.84° and γ = 72.60° (Xing and Qu, Acta Crystallographica E, 2008; COD 2217574). The relaxed volume is 8.0% smaller. In the measured cell, the relaxed fractional coordinates put every atom but H within 0.16 Å of its measured place, and every H within 0.34 Å. A measured place of H is often rough, above all where it was found with X-rays, which hardly see H and put it too near the atom that it is bonded to.", "Measured: volume 10.68 Å³/atom (293 K, diffraction)."], "structure": {"cell": {"a": 5.673, "b": 7.107, "c": 11.069, "alpha": 78.58, "beta": 77.75, "gamma": 73.15}, "sites": [["C", "2i", 0.0644, 0.2613, 0.1424], ["C", "2i", 0.097, 0.5107, 0.2517], ["C", "2i", 0.1338, 0.3718, 0.7759], ["C", "2i", 0.1681, 0.6216, 0.8853], ["C", "2i", 0.1697, 0.0763, 0.0969], ["C", "2i", 0.1972, 0.3272, 0.2113], ["C", "2i", 0.2429, 0.1737, 0.7299], ["C", "2i", 0.2659, 0.4388, 0.844], ["C", "2i", 0.2559, 0.7807, 0.5071], ["H", "2i", 0.0658, 0.7752, 0.5448], ["H", "2i", 0.0995, 0.1202, 0.7061], ["H", "2i", 0.2001, 0.5628, 0.3043], ["H", "2i", 0.2653, 0.6741, 0.9407], ["H", "2i", 0.3394, 0.0638, 0.799], ["H", "2i", 0.3764, 0.237, 0.2336], ["H", "2i", 0.4443, 0.3458, 0.8662], ["N", "2i", 0.2551, 0.9262, 0.0591], ["N", "2i", 0.3384, 0.8177, 0.3854], ["N", "2i", 0.3618, 0.23, 0.5036], ["N", "2i", 0.4254, 0.1901, 0.6158], ["N", "2i", 0.4357, 0.7516, 0.5762]], "relaxed_in": "r²SCAN+rVV10", "before_relaxation": {"source": "a measured one from the Crystallography Open Database", "space_group": "P-1", "cell": {"a": 5.751, "b": 7.403, "c": 11.351, "alpha": 81.09, "beta": 77.84, "gamma": 72.6}, "sites": [["C", "2i", 0.0626, 0.2597, 0.1427], ["C", "2i", 0.0867, 0.5024, 0.2521], ["C", "2i", 0.1377, 0.3841, 0.7748], ["C", "2i", 0.1613, 0.6272, 0.8855], ["C", "2i", 0.1685, 0.0752, 0.0995], ["C", "2i", 0.1872, 0.3248, 0.2109], ["C", "2i", 0.2485, 0.1932, 0.7266], ["C", "2i", 0.2606, 0.4506, 0.8438], ["C", "2i", 0.2642, 0.7787, 0.508], ["H", "2i", 0.115, 0.792, 0.538], ["H", "2i", 0.1176, 0.146, 0.7124], ["H", "2i", 0.1708, 0.5459, 0.2982], ["H", "2i", 0.2445, 0.6703, 0.9324], ["H", "2i", 0.3329, 0.104, 0.7865], ["H", "2i", 0.3387, 0.249, 0.2292], ["H", "2i", 0.4121, 0.3749, 0.8622], ["N", "2i", 0.2519, 0.9281, 0.0657], ["N", "2i", 0.3404, 0.8055, 0.3917], ["N", "2i", 0.3605, 0.2339, 0.5064], ["N", "2i", 0.4239, 0.2044, 0.6137], ["N", "2i", 0.4382, 0.7561, 0.5735]]}}, "notes_on_the_results": {"notes": ["DFT reaches this structure both by itself and after a learned potential has taken the relaxation's first steps. No distortion of lower symmetry was looked for, except any that an order of spins or orbitals brings, so the crystal may be unstable against one.", "Its volume ends 8% smaller than in the measured structure from which it began. The calculation leaves out thermal and zero-point expansion.", "The strongest bonds, judged by their lengths, form separate C₉H₇N₅ groups, and the shortest contact between those is H–H at 2.32 Å. Between atoms other than H it is N–N at 3.18 Å.", "No moments survive from a start with parallel spins.", "The band gap is indirect, from a point near k = (0.41, 0, −0.07) to the zone-boundary point k = (0.5, 0, 0.5). At their nearest, the two edges' k-points lie 0.29 Å⁻¹ apart. The least direct gap lies at the zone-boundary point k = (0.5, 0, 0.5). Here k is in the reciprocal axes of the conventional cell."]}, "run_times": {"relaxation_and_ground_state": ["The learned potential PET-MAD, first guess at the structure, which DFT may not use (42 atoms): 40 s on 4 vCPUs (AMD EPYC).", "r²SCAN+rVV10 single point, 2 runs (42 atoms, 24 k-points, spin-polarised): 8 to 16 s each on 16 vCPUs (AMD EPYC).", "r²SCAN+rVV10 relaxation, 5 runs (42 atoms): from 6 s (18 k-points, 2 steps) to 33 s (24 k-points, 15 steps) on 16 vCPUs (AMD EPYC), summing to 83 s.", "r²SCAN+rVV10 single point with band energies, 3 runs (42 atoms, 24 k-points): from 11 s (bands at 30 k-points) to 14 s (bands at 109 k-points) on 16 vCPUs (AMD EPYC), summing to 37 s.", "Together these used 41 vCPU-minutes."]}}